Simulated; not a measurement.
{"formula": "BaCaZn2Ga2", "space_group": "P-3m1", "property": "electric field gradients and quadrupole couplings", "method": {"name": "r²SCAN", "program": "dft", "known_error": "In our tests on 74 crystals, 83 quadrupole couplings of various elements lay typically 10% from the measured ones, and within 25% four times in five, though small ones can be far off."}, "notes": ["The gradients are for atoms at rest. Vzz is the tensor's principal value of largest size. A coupling is the size of eQVzz/h, for the isotope's tabulated quadrupole moment Q (Stone, IAEA, INDC(NDS)-0833, 2021)."], "caution": "Some of these results are doubtful; see the notes after them.", "structure": {"cell": {"a": 4.579, "c": 8.003}, "sites": [["Ba", "1a", 0, 0, 0], ["Ca", "1b", 0, 0, 0.5], ["Zn", "2d", "1/3", "2/3", 0.3104], ["Ga", "2d", "1/3", "2/3", 0.6963]], "relaxed_in": "r²SCAN", "starting_structure": "a calculated one from the Alexandria database"}, "values": {"sites": {"Ba": {"Vzz_1e21_V_per_m2": -6.17, "asymmetry": 0.0, "isotope": "137Ba", "quadrupole_coupling_size_MHz": 35.2, "highest_NQR_line_MHz": 17.6}, "Ca": {"Vzz_1e21_V_per_m2": 1.26, "asymmetry": 0.0, "isotope": "43Ca", "quadrupole_coupling_size_MHz": 1.25, "highest_NQR_line_MHz": 0.267}, "Zn": {"Vzz_1e21_V_per_m2": 5.81, "asymmetry": 0.0, "isotope": "67Zn", "quadrupole_coupling_size_MHz": 17.1, "highest_NQR_line_MHz": 5.14}, "Ga": {"Vzz_1e21_V_per_m2": 8.06, "asymmetry": 0.0, "Vzz_axis": "along c", "isotope": "69Ga", "quadrupole_coupling_size_MHz": 33.3, "highest_NQR_line_MHz": 16.7}}}, "ground_state": {"method": "r²SCAN", "program": "dft", "energy_above_hull_meV_per_atom": 0, "magnetic_order": "none"}, "notes_on_the_results": {"notes": ["By Löwdin's projections, Ga's p orbital along the axis of Vzz holds 0.84 electrons, and the two across it 1.03 each on average. These counts move charge from anions to cations, so they compare only between sites with like neighbours, and to about 0.03 electron. In our tests an imbalance of under 0.2 electron followed the gradient poorly.", "At Ba, Ca and Zn, a coarser mesh of k-points may change the gradient by up to a quarter, or by 0.04 × 10²¹ V/m² where it is small."]}, "run_times": {"this_property": ["r²SCAN single point with electric field gradients (6 atoms, 3,240 k-points): 13 s on 16 vCPUs (AMD EPYC).", "r²SCAN single point with electric field gradients (6 atoms, 1,536 k-points): 19 s on 4 vCPUs (AMD EPYC).", "r²SCAN single point (6 atoms, 726 k-points): 15 s on 4 vCPUs (AMD EPYC).", "Together these used 5.7 vCPU-minutes."]}}